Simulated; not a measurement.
{"formula": "BaVSe3", "space_group": "P6_3/mmc", "property": "magnetic ground state among collinear orders", "method": {"name": "r²SCAN", "program": "dft", "known_error": "On metals of V to Ni other than oxides and halides in our tests, it told rightly whether a magnet has a net moment or is an antiferromagnet in 82 of 96, made strong magnets' net moments 14% too large on average, and gave moments to 13 of 22 that have no magnetic order. Its competing phases and elements may have used one too. Put on one zero, their energies agreed within 0.13 meV per atom in nine of ten, but about one magnetic run in fifty ended in another state."}, "notes": ["The moments are spins alone, and a site's is that within a sphere whose radius is about 0.4 of its atom's shortest bond.", "The polarisation is averaged over about 0.1 eV.", "Moments that are too large can reverse the polarisation's sign, as they do in iron.", "A real form can lie above another if it is made at high pressure or temperature. DFT can also misrank two forms, as r²SCAN puts rutile above anatase, and hcp Co above bcc.", "In our tests r²SCAN made most magnetic metals' net moments too large, a few by over half. A weak moment can be several times too large, and even a large one may not be real.", "Without a U, r²SCAN can turn an insulating sulfide or selenide with moments into a metal, as r²SCAN did GaV₄S₈ in our tests, though most such metals had no gap in HSE06 either."], "caution": "Some of these results are doubtful; see the notes after them.", "values": {"magnetic_order": "ferromagnetic", "kind_of_order_is_decided_in_this_method": true, "net_moment_μB_per_formula_unit": 1.01, "magnetisation_T": 0.093, "site_moments_μB": {"V": 1.45, "Se": -0.15}, "spin_polarisation_at_fermi_level_percent": 89, "list_of_orders": [{"order": "parallel spins", "energy_meV_per_magnetic_atom": 0}, {"order": "spins opposed in none of the V–V pairs at 3.01 Å and 1/3 at 6.98 Å", "energy_meV_per_magnetic_atom": 18.6}, {"order": "spins opposed in none of the V–V pairs at 3.01 Å and 2/3 at 6.98 Å", "energy_meV_per_magnetic_atom": 31}, {"order": "spins opposed in half of the V–V pairs at 3.01 Å and none at 6.98 Å", "energy_meV_per_magnetic_atom": 108}, {"order": "spins opposed in all of the V–V pairs at 3.01 Å and 2/3 at 6.98 Å (1.1 μB on V)", "energy_meV_per_magnetic_atom": 149}]}, "structure": {"cell": {"a": 6.983, "c": 6.024}, "sites": [["Ba", "2c", "1/3", "2/3", 0.25], ["V", "2a", 0, 0, 0], ["Se", "6h", 0.8333, 0.6666, 0.25]], "relaxed_in": "r²SCAN", "starting_structure": "a measured one from the Crystallography Open Database"}, "ground_state": {"method": "r²SCAN", "program": "dft", "energy_above_hull_meV_per_atom": 21}, "notes_on_the_results": {"notes": ["By their coarse meshes of k-points, the list's energies can be several meV off.", "In a separate calculation of its elastic constants at 0 K, a strain lowered the structure's energy, so it came out mechanically unstable. These values are for it undistorted.", "Another structure of this formula, one from the Materials Project in space group Cmc2_1, lies 15 meV per atom below the crystal.", "This is the lowest state found from 12 collinear starts. The list's distances and energies, per V, are from rougher runs with fewer k-points, on the structure relaxed from parallel spins. With the two compared states relaxed and with the full k-points, the best other state of short period lies 28 meV per V higher. An order that turns over less often, as with two layers up and two down, lies closer to parallel spins, at +18.4 meV per V with the full k-points, but isn't counted as the best other state. The list leaves out further states, from +121 up.", "It isn't a half-metal: the minority spin has a gap of 0.06 eV, but the Fermi level lies 0.11 eV below it."]}}